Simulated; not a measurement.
{"formula": "RbTlCaBr6", "space_group": "P-31c", "property": "orbital make-up of the electronic states", "method": {"name": "r²SCAN+rVV10, with Löwdin's projections of the states", "program": "our DFT code", "known_error": "In our tests on 61 crystals, our DFT code and VASP agreed within 0.05 eV on a centre and 1 point on a share nine times in ten, but another choice of orbitals often changes a share by 10 to 60% of itself, and typically moves a centre by 0.1 eV, or by 0.3 for an early metal's d and 0.7 for a metal's p."}, "notes": ["Our DFT code projects the states on free atoms' orbitals, made orthogonal by Löwdin's method, and our own script averages over energy, so counts and shares are approximate.", "A shell's centre is the mean energy of the middle 80% of its filled states, over all its element's atoms, and its marks are the means around their 10% and 90% points. Its count includes its share of the bonds, so a formally empty shell has one too.", "Energies are from the valence-band top, and states are counted down to −17 eV. A shell may have gaps between its marks, so its centre is a mean and needn't be a level. Weight in a distant band can pull a mark far out, and the centre too.", "The shares of the highest filled and the lowest empty state are means over any states that are degenerate with them. Those within 0.3 eV can differ, since a flatter band nearby can outweigh that state.", "The rest of the states lies in shells that aren't named, such as most elements' outer s, or in no orbital, as between the atoms. Most metals' empty p shells aren't projected on, so their neighbours' counts and shares take in part of that weight.", "The empty d shell of Ca is projected on for the shares, and not for the counts.", "The d shell of Ca is wide enough to take in part of the neighbours' states, so its weight in the filled states can be too high.", "These states are calculated without spin–orbit coupling, which would split Br 4p, Rb 4p and Tl 6p.", "The remaining notes are on the crystal's structure and ground state.", "The gap of a halide in r²SCAN+rVV10 is typically 25 to 35% too narrow, by our tests.", "With spin–orbit coupling a gap in r²SCAN+rVV10 is usually too narrow, so it needn't be nearer the real one than the gap without."], "values": {"filled_shells": {"Rb 4p": {"electrons_per_atom": 6.0, "centre_eV": -8.72, "lower_mark_eV": -8.7, "upper_mark_eV": -8.7}, "Tl 6s": {"electrons_per_atom": 1.1, "centre_eV": -5.16, "lower_mark_eV": -10.1, "upper_mark_eV": -5.0}, "Tl 6p": {"electrons_per_atom": 1.4, "centre_eV": null, "lower_mark_eV": null, "upper_mark_eV": -1.8}, "Br 4p": {"electrons_per_atom": 5.5, "centre_eV": -0.86, "lower_mark_eV": -2.2, "upper_mark_eV": -0.1}}, "shares_within_0.3_eV_of_the_valence_band_top_percent": {"Br 4p": 98, "Ca 3d": 1, "the rest": 1}, "shares_within_0.3_eV_of_the_conduction_band_bottom_percent": {"Br 4p": 52, "Tl 6s": 40, "Ca 3d": 3, "the rest": 5}, "shares_of_the_highest_filled_state_percent": {"Br 4p": 99, "the rest": 1}, "shares_of_the_lowest_empty_state_percent": {"Br 4p": 45, "Tl 6s": 38, "Ca 3d": 3, "the rest": 13}}, "structure": {"cell": {"a": 7.332, "c": 14.294}, "sites": [["Rb", "2b", 0, 0, 0], ["Tl", "2c", "1/3", "2/3", 0.25], ["Ca", "2d", "2/3", "1/3", 0.25], ["Br", "12i", 0.0121, 0.3818, 0.1355]], "relaxed_in": "r²SCAN+rVV10", "starting_structure": "a calculated one from the Alexandria database"}, "ground_state": {"method": "r²SCAN+rVV10", "program": "our DFT code", "energy_above_hull_meV_per_atom": 29, "magnetic_order": "none"}, "notes_on_the_results": {"notes": ["Part of Tl 6p lies far down, among the s bands, which pull its lower mark down to −13.3 eV, and can pull its centre too, which comes out at −5.53 eV, so neither is given as a value.", "The highest energy at which Rb 4p holds most of the states is −8.69 eV, and the next band begins 3.60 eV above that."]}, "run_times": {"this_property": ["Our DFT code, r²SCAN+rVV10 single point with density of states, 2 runs (18 atoms, 48 k-points, 324-point k-mesh for the density of states): 33 to 38 s each on 16 vCPUs (Intel Xeon).", "Of these, the runs added for the analysis of the shells (methods run: r²SCAN+rVV10) used 10 vCPU-minutes.", "Of these, the runs added for the analysis of the band edges (methods run: r²SCAN+rVV10) used 8.8 vCPU-minutes.", "A calculation may also rest on runs that weren't added for it."]}}